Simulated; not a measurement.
{"formula": "SrCuAs2", "space_group": "Cmcm", "property": "plasma frequency and Fermi velocity", "method": {"name": "r²SCAN", "program": "The DFT code and BoltzTraP2 26.3.1", "known_error": "In our tests on 28 metals, its plasma frequencies missed the measured ones by 13% in the median and were mostly too high, most of all in the magnets Fe and FeSn, at 1.7 and 2.6 times the measured."}, "notes": ["BoltzTraP2 interpolated the bands from 1388 irreducible k-points. The sums over the Fermi surface are at 300 K, without spin–orbit coupling. The plasma frequency is Drude's, unscreened. All electrons are taken to have one mean free path λ, which isn't calculated. Correlations that make electrons heavier are left out."], "values": {"plasma_frequency_eV": 5.47, "rms_fermi_velocity_1e5_m_per_s": 9.39, "resistivity_times_mean_free_path_1e-16_ohm_m2": 16.2, "lowest_plasma_frequency_eV": 1.38, "highest_plasma_frequency_eV": 7.63, "resistivity_times_mean_free_path_along_best_axis_1e-16_ohm_m2": 8.85, "resistivity_times_mean_free_path_along_worst_axis_1e-16_ohm_m2": 162}, "structure": {"cell": {"a": 4.429, "b": 16.629, "c": 4.598}, "sites": [["Sr", "4c", 0, 0.1053, 0.25], ["Cu", "4c", 0, 0.3178, 0.25], ["As", "4c", 0, 0.4652, 0.25], ["As", "4c", 0, 0.7483, 0.25]], "relaxed_in": "r²SCAN", "starting_structure": "a calculated one from the Alexandria database"}, "ground_state": {"method": "r²SCAN", "program": "dft", "energy_above_hull_meV_per_atom": 26, "magnetic_order": "none"}, "notes_on_the_results": {"notes": ["The plasma frequency is 7.63 eV along c, 5.44 along a and 1.38 along b, with a root mean square of 5.47. On their own k-mesh, these sums have 0.28 states per eV and atom at the Fermi level.", "The resistivity times λ is 8.85 × 10⁻¹⁶ Ω m² along c, 15.2 along a and 162 along b, with a harmonic mean of 16.2."]}, "run_times": {"this_property": ["r²SCAN single point with band energies (8 atoms, 280 k-points, bands at 96 k-points): 29 s on 4 vCPUs (AMD EPYC).", "r²SCAN single point with band energies, 6 runs (8 atoms, 280 k-points): from 10 s (bands at 212 k-points) to 30 s (bands at 1,388 k-points) on 16 vCPUs (AMD EPYC), summing to 1.8 min.", "BoltzTraP2, band interpolation and Boltzmann transport, 4 runs (8 atoms, 5 bands): from 7 s (96 irreducible k-points) to 18 s (1,388 irreducible k-points) on 4 vCPUs (AMD EPYC), summing to 41 s.", "Together these used 33 vCPU-minutes."]}}